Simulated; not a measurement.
{"formula": "Cu2HfTe2Se", "space_group": "C2/m", "property": "lattice thermal conductivity", "of": {"temperature_K": 600}, "method": {"name": "the phonons' Boltzmann equation with three-phonon, four-phonon and isotope scattering, and wave-like tunnelling between branches, on forces from r²SCAN", "program": "The DFT code, phono3py 4.13 and FourPhonon 1.3, with our own scripts for the force constants", "known_error": "In our test of r²SCAN near 300 K on 7 crystals with such strongly damped phonons, it was typically a factor of 1.4 from the measured value, and mostly too low."}, "notes": ["Te and Se are ordered here on sites with like surroundings, over which a real sample may mix them at random. The conductivity is the ordered model's. Scattering by disorder is left out, so the disordered alloy's may be several times lower, above all where it mixes unlike masses.", "The conductivity is a mean over directions, for the perfect lattice as it is at 0 K, whether or not that survives to this temperature.", "The force constants were fitted to the forces in 118 randomly displaced supercells, with Born charges found by perturbation theory with r²SCAN.", "The strongest bonds set the cubic forces' share, which says little of a loosely held atom.", "The carriers' medians are weighted by the heat that each mode carries, and that of the free path needn't be the product of the other two. These medians follow whichever modes still carry the heat, so more scattering can raise them.", "The carriers' speed along a direction is only its part that way, and the figures that name no direction are of the mean.", "Branches are counted from the lowest at each wavevector.", "The phonons' mesh has 810 wavevectors, and a listed mode's share of the heat is that of all its equivalent wavevectors together. The modes nearest Γ also stand for the longer waves that the mesh misses, so their shares, and those of the lowest frequencies, depend on the mesh.", "Tunnelling between branches is in the conductivity, and is left out of the shares of the heat and of the medians.", "An element's sites are numbered in the order in which the structure lists them.", "Wavevectors q are in the reciprocal axes of the conventional cell.", "The values leave out spin–orbit coupling.", "The remaining notes are on the crystal's structure and ground state.", "r²SCAN puts Cu's and Ag's filled d levels too high, so such a compound's gap is typically 0.6 to 1.1 eV too narrow, and can close."], "caution": "Some of these results are doubtful; see the notes after them.", "values": {"conductivity_W_per_m_K": 1.2, "conductivity_by_axis_W_per_m_K": {"a": 1.0, "b": 1.8, "c": 0.79}, "principal_conductivities_W_per_m_K": [0.74, 1.1, 1.8], "isotopically_pure_conductivity_W_per_m_K": 1.2, "conductivity_in_100_nm_grains_W_per_m_K": 0.89, "conductivity_by_axis_within_one_100_nm_grain_W_per_m_K": {"a": 0.73, "b": 1.3, "c": 0.56}, "frequency_below_which_heat_is_carried_in_100_nm_grains_cm-1": {"50%": 33, "90%": 71}, "percent_of_heat_by_the_lowest_three_branches_in_100_nm_grains": 75, "lattice_thermal_diffusivity_mm2_per_s": 0.71, "isochoric_heat_capacity_MJ_per_m3_K": 1.72, "heat_carriers": {"median_free_path_nm": 28, "median_speed_km_per_s": 1.7, "median_lifetime_ps": 16, "percent_of_heat_capacity_that_carries_half_the_heat": 0.51}, "heat_carriers_along_the_best_direction": {"median_speed_km_per_s": 1.4, "median_lifetime_ps": 9.5, "percent_of_heat_capacity_that_carries_half_the_heat": 0.51}, "heat_carriers_along_the_worst_direction": {"median_speed_km_per_s": 1.2, "median_lifetime_ps": 20, "percent_of_heat_capacity_that_carries_half_the_heat": 0.19}, "frequency_below_which_heat_is_carried_cm-1": {"50%": 27, "90%": 61}, "percent_of_heat_by_frequency_cm-1": {"0 to 10": 8, "10 to 20": 18, "20 to 30": 30, "30 to 40": 14, "40 to 50": 13, "50 to 60": 7, "60 to 70": 3, "70 to 80": 2, "80 to 90": 2, "over 90": 3}, "percent_of_heat_by_branch": {"1": 26, "2": 29, "3": 27, "4": 6, "5": 3, "6": 1, "7 to 36": 8}, "modes_that_carry_the_most_heat": [{"branch": 3, "at": "q = (0, 1/15, 0)", "equivalent_wavevectors": 2, "frequency_cm-1": 21, "speed_km_per_s": 3.7, "lifetime_ps": 56, "percent_of_heat": 4.7}, {"branch": 3, "at": "q = (1/3, 1/15, 0)", "equivalent_wavevectors": 4, "frequency_cm-1": 27, "speed_km_per_s": 3.3, "lifetime_ps": 23, "percent_of_heat": 2.6}, {"branch": 1, "at": "q = (1/3, 0, 0)", "equivalent_wavevectors": 2, "frequency_cm-1": 9, "speed_km_per_s": 1.6, "lifetime_ps": 150, "percent_of_heat": 2.5}, {"branch": 3, "at": "q = (0, 0, 1/9)", "equivalent_wavevectors": 2, "frequency_cm-1": 16, "speed_km_per_s": 3.1, "lifetime_ps": 43, "percent_of_heat": 2.2}, {"branch": 3, "at": "q = (1/3, 0, 0)", "equivalent_wavevectors": 2, "frequency_cm-1": 21, "speed_km_per_s": 3.6, "lifetime_ps": 25, "percent_of_heat": 2.1}, {"branch": 3, "at": "q = (0, 1/15, 1/9)", "equivalent_wavevectors": 4, "frequency_cm-1": 25, "speed_km_per_s": 3.3, "lifetime_ps": 19, "percent_of_heat": 2.0}, {"branch": 2, "at": "q = (1/3, 1/15, 0)", "equivalent_wavevectors": 4, "frequency_cm-1": 17, "speed_km_per_s": 2.1, "lifetime_ps": 44, "percent_of_heat": 2.0}, {"branch": 2, "at": "q = (0, 1/15, 1/9)", "equivalent_wavevectors": 4, "frequency_cm-1": 14, "speed_km_per_s": 1.9, "lifetime_ps": 54, "percent_of_heat": 1.9}], "heat_capacity_weighted_anharmonic_linewidth_percent_of_frequency": 5.6, "cubic_forces_at_classical_thermal_displacements_percent_of_harmonic": 30, "four_phonon_percent_of_heat_carrying_phonons_scattering": 13, "tunnelling_percent_of_conductivity": 10}, "structure": {"cell": {"a": 19.885, "b": 4.021, "c": 7.238, "beta": 98.39}, "sites": [["Cu", "4i", 0.0451, 0, 0.1569], ["Cu", "4i", 0.287, 0, 0.5761], ["Hf", "4i", 0.3579, 0, 0.9488], ["Te", "4i", 0.2498, 0, 0.2166], ["Te", "4i", 0.419, 0, 0.6294], ["Se", "4i", 0.083, 0, 0.854]], "relaxed_in": "r²SCAN", "starting_structure": "a calculated one from the Open Quantum Materials Database"}, "ground_state": {"method": "r²SCAN", "program": "dft", "energy_above_hull_meV_per_atom": 14, "magnetic_order": "none"}, "notes_on_the_results": {"notes": ["The direction of the lowest principal value lies 21° from c.", "The conductivity would be 14% higher without four-phonon scattering, and 1% lower in the relaxation-time approximation.", "Our own correction for the longest sound waves, which phono3py's mesh samples poorly, gives 14% of the conductivity.", "The grains' walls are taken to scatter every phonon. The conductivity in grains includes 0.13 W/(m K) of tunnelling, which was calculated again with the walls' scattering added to the modes' widths. The values by axis within one grain include tunnelling.", "Tunnelling isn't calculated again for the mean values without four-phonon scattering and with one isotope of each element, but is held at 0.13 W/(m K).", "By the fitted force constants, the lowest optical mode at Γ is 39 cm⁻¹, moving the atoms mostly along b, with 41% of its kinetic energy on Te (38% on Te2), 29% on Hf and 21% on Cu (21% on Cu1); and the lowest mode of the waves that double the cell, at the zone-boundary point q = (1, 0, 0), is 22 cm⁻¹, moving the atoms mostly along b, with 41% of its kinetic energy on Te (24% on Te1 and 18% on Te2), 27% on Hf, 22% on Cu (13% on Cu2) and 10% on Se. Under 40 cm⁻¹ the fit can be off by tens of cm⁻¹, and can hide a weak instability. A mode can be low because its atoms are heavy, so these shares needn't show which atom is held most loosely.", "At 600 K its phonons are strongly damped. Heat then also shifts their frequencies, which is left out, and can change the value by a third or more.", "A separate calculation of its harmonic spectrum, by frozen waves, found no imaginary mode at its own wavevectors."]}, "run_times": {"this_property": ["Drawing of randomly displaced supercells: 1 s on 4 vCPUs (AMD EPYC).", "r²SCAN single point, 122 runs: from 31 s (36 atoms, 3×3×3 k-mesh) to 3.8 min (60 atoms, 40 k-points) on 16 vCPUs, summing to 2.7 h.", "r²SCAN DFPT permittivity and Born charges with their ground state (12 atoms, 135 k-points, 375-point k-mesh for the density and further k-points of its own for the field's response): 5.2 min on 16 vCPUs (Intel Xeon).", "phono3py and FourPhonon, phonon Boltzmann transport with three-phonon scattering and randomly sampled four-phonon processes, after a fit of force constants to given forces (12 atoms, 810 three-phonon q-points): 6.8 min on 16 vCPUs (AMD EPYC).", "Together these used 47 vCPU-hours."]}}